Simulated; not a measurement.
{"property": "adsorption energy", "adsorbate": "HF", "adsorbate_name": "hydrogen fluoride", "adsorbate_formula": "HF", "surface": "θ-TaN(0001), with a full layer of NH in the places of the next N", "series": ["Adsorption of the hydrides of C, N, O and F on θ-TaN(0001), with a full layer of NH in the places of the next N, changing the element", "Adsorption of the hydrogen halides on θ-TaN(0001), with a full layer of NH in the places of the next N, changing the halogen", "Adsorption of fluorinating gases on θ-TaN(0001), with a full layer of NH in the places of the next N, changing the gas", "Adsorption of HF on NHx-ended nitrides, changing the nitride"], "definition": "The energy of the slab with one adsorbate, less those of the relaxed clean slab and the free adsorbate, so that a negative one means binding. It has no zero-point, thermal or spin–orbit term.", "method": "Plane-wave PAW DFT, with a dipole correction and Gaussian smearing of 0.2 eV, extrapolated to none. r²SCAN+rVV10 relaxed the slabs at a cutoff of 570 eV with a shifted 2×2 mesh, and their energies are single points with a shifted 3×3 mesh. rev-vdW-DF2 and vdW-DF2 each relaxed the lowest structure and its references again, with no search of its own (so a looser form may be lower in it) and with the slab scaled to its own lattice, at 510 eV (570 for vdW-DF2). The free adsorbate is in a box, at Γ with 0.01 eV of smearing. The DFT code's cutoffs are the middle of a smooth edge, and its single points have its search for lower electronic states. The slab's runs have no spin.", "slab": "The slab was cut from the bulk crystal, with 7 atomic layers, and Ta outermost on both sides. The lowest 3 are held at the bulk's places. Its cell has 48 Ta, 48 N and 12 H, and one adsorbate on one side, which is 1.12 per nm².", "search": "The learned potential PET-MAD with D3 and another learned potential proposed poses from 208 starts and 24 further moves. DFT took a few steps in 10 trials, and went on to relax 3. The search was for the whole molecule, and didn't look for its reactions, whose products may lie much lower. Starts were put in contact, so a barrier may lie between the gas and a structure here.", "known_errors": "This sort of face wasn't checked against measurements. On others r²SCAN+rVV10 mostly bound small adsorbates too strongly, with mean errors of 23% for atoms, radicals and CO on bare metals, 31% for other molecules there and 41% on bare conducting compounds. Against the RPA on its own structures, on Cu, Ru, Mo and TiN, r²SCAN+rVV10 bound molecules more strongly by 0.42 eV on average (44%, in 38 cases), and atoms and radicals by 0.45 eV (12%, in 17). rev-vdW-DF2 did so by 21% and 13%. In 70 random cases, two searches that were at least as thorough as this one differed by over 0.05 eV in five (by up to 1.2 eV, or about 50%), and in a sixth only one of them found a minimum with the molecule whole. So a lower structure is missed in a few per cent or more. In 25 cases, 1.3 to 2 times the area moved the energy by 0.02 eV on average (1%), and 0.19 at most. On ten metallic faces two more held layers moved CO's and O's energies by 0.06 eV on average (2%), and by 0.13 at most.", "notes": ["θ-TaN has the structure of WC, and isn't the usual hexagonal phase, ε. Barrier films are mostly cubic or amorphous. The full, ordered layer is an idealised ending."], "adsorption_energy_eV": {"r²SCAN+rVV10": -0.48, "rev-vdW-DF2": -0.39, "vdW-DF2": -0.32}, "agreement": "The 3 functionals agree on the sign. They span 0.16 eV, or 33% of r²SCAN+rVV10's value.", "in_r²SCAN+rVV10": {"geometry": {"about": "A bond here is a distance within 0.4 Å of the sum of two covalent radii, or 0.3 Å with H, and a partial one within about 0.7 Å.", "binding": "Its H is near enough to the surface's Ta for a long or partial bond. It donates 1 hydrogen bond.", "bonds_to_the_surface": {"adsorbate H to surface Ta (which had 6 N among its neighbours)": {"ang": [2.68], "bond_index_ICOBI": [0.02]}}, "hydrogen_bonds_ang": [{"adsorbate F–H···N": 2.23}], "height_of_its_lowest_F_over_the_outermost_N_ang": 2.41, "its_most_changed_bonds_free_and_adsorbed_ang": {"F–H": [[0.921, 0.946]]}, "largest_move_in_the_slab_but_for_H_ang": {"Ta": 0.02}, "shortest_distance_to_its_periodic_images_ang": 10.15}, "parts_of_the_energy_eV": {"straining_the_slab": 0.06, "straining_the_adsorbate": 0.03, "joining_the_two_in_those_shapes": -0.57}, "rVV10's_term_within_the_whole_eV": -0.09, "bader_charges_e": {"net_on_the_adsorbate's_atoms": -0.06, "at_its_closest_bonds_before_and_after": {"adsorbate H": [0.72, 0.71], "surface Ta (which had 6 N among its neighbours)": [1.88, 1.84]}}, "dipole_of_the_free_adsorbate_debye": 1.79, "work_function_clean_and_covered_eV": [2.97, 3.7], "d_band_centre_of_the_clean_site_from_the_fermi_level_eV": {"Ta": 2.13}, "vibrations": {"about": "Harmonic and unscaled. The slab is fixed. Modes against the surface are rough, and those under 100 cm⁻¹ aren't listed.", "free_per_cm": [4092], "adsorbed_per_cm": [3553, 581, 576, 162], "change_of_zero_point_energy_on_adsorption_eV": 0.06}, "other_relaxed_structures": [{"binding": "No atom of it is within bonding distance of the surface. It donates 1 hydrogen bond.", "energy_from_the_same_zero_eV": -0.47}], "structure": {"about": "In Å, from the slab's nearest atom, with z along the outward normal.", "cell_ang": [[10.15, 0.0, 0.0], [-5.075, 8.79, 0.0], [0.0, 0.0, 28.0]], "adsorbate": ["F -0.93 -1.62 1.40", "H -0.93 -1.61 0.46"], "nearest_atoms_of_the_slab": ["H 0.00 0.00 0.00", "H -2.80 -1.63 0.00", "H -0.01 -3.24 0.00", "N -0.08 -0.15 -1.00", "N -2.65 -1.63 -1.00", "N -0.09 -3.11 -1.00", "Ta -0.94 -1.63 -2.22", "H 2.45 -1.62 0.00", "H -2.63 1.31 0.00", "H -2.63 -4.55 0.00", "N -2.64 1.31 -1.01", "N 2.45 -1.63 -1.01", "N -2.64 -4.56 -1.01"]}}, "as_the_other_functionals_relaxed_it": {"rev-vdW-DF2": {"lattice_longer_by_percent": 0.3, "distance_from_its_H_to_Ta_ang": 2.7}, "vdW-DF2": {"lattice_longer_by_percent": 2.7, "binding": "No atom of it is within bonding distance of the surface. It donates 1 hydrogen bond.", "distance_from_its_H_to_Ta_ang": 2.87}}, "orbital_levels_from_the_vacuum_eV": {"about": "An empty level within 1.2 eV of the vacuum is left out.", "r²SCAN+rVV10": {"free_adsorbate": {"highest_filled": -10.07}}}, "runs_below": "They are those on the slab with its adsorbate, and any that ran out of memory. The references' had like inputs, and are left out with their warnings. The first steps were stopped after six on purpose, which the DFT code can call a failure.", "run_times": ["relaxations with a learned potential, and not DFT (110 atoms): 18 s on one shared H100.", "search for poses with the learned potential PET-MAD-S 1.6.0 and D3 (110 atoms): 889 s on 16 vCPUs (AMD EPYC).", "r²SCAN+rVV10 first steps from several poses in the DFT code, 3 runs (110 atoms): 734 to 1,219 s each on 8 vCPUs (AMD EPYC).", "r²SCAN+rVV10 relaxation (110 atoms): 439 s on 8 vCPUs (AMD EPYC).", "r²SCAN+rVV10 forces at displaced structures, for vibrations, in the DFT code (110 atoms): 1,288 s on 8 vCPUs (AMD EPYC).", "run in the DFT code that needed more memory, 2 runs: 874 to 1,082 s each on 8 vCPUs (AMD EPYC).", "r²SCAN+rVV10 single point (110 atoms): 619 s on 16 vCPUs (AMD EPYC).", "r²SCAN+rVV10 single point (110 atoms): 812 s on 8 vCPUs (AMD EPYC).", "rev-vdW-DF2 relaxation (110 atoms): 170 s on 8 vCPUs (AMD EPYC).", "rev-vdW-DF2 single point (110 atoms): 355 s on 8 vCPUs (Intel Xeon).", "vdW-DF2 relaxation (110 atoms): 249 s on 8 vCPUs (AMD EPYC).", "vdW-DF2 single point (110 atoms): 277 s on 8 vCPUs (AMD EPYC)."]}